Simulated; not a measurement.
{"formula": "UCo4B4", "space_group": "P4_2/nmc", "property": "optical response and colour of a metal", "method": {"name": "r²SCAN", "program": "dft", "known_error": "In our tests on 21 metals, its reflectance near 633 nm missed the measured one by 4 percentage points in the median, but by 19 to 28 in copper, TiN and AuAl₂, and in an earlier test by 38 in VN."}, "notes": ["The spectrum is that of independent particles, without local fields or spin–orbit coupling. The free electrons' damping isn't calculated, but taken as 0.1 eV. The transitions between bands are smeared by 0.1 eV, and their lifetimes, which would smooth peaks and dips, are left out.", "A reflectance is a flat surface's at normal incidence, and the colour is that of its mirror reflection in daylight. They and ε are means over polarisations. The film is free-standing and has that mean ε, and the sunlight is AM1.5G. The sphere is far smaller than the wavelength, and a value for a range is a mean over photon energy.", "These are the figures of the magnetic order that is given, and can change much with that order. The plasma energy and colour can be far off if the moments are false. Correlation, which makes the electrons of a narrow f band heavier, is left out, so the real plasma energies are probably lower. Its magnetic order, with its orbitals, has less symmetry than the structure, and so adds to any difference between polarisations. Domains, or warmth, would average that part out. r²SCAN misplaces the f levels of uranium, so the transitions from or to them are unreliable.", "The lowest plasmon is taken as the first energy at which ε₁ rises through zero with an ε₂ under 2, or under 5 if that zero is sharp. The strongest peak of energy loss can lie far higher. Over 8 eV ε₁ often grazes zero, so the plasmon can be many eV wide, and another zero could have counted. Its energy hasn't been tested against measurement.", "The remaining notes are on the crystal's structure and ground state.", "r²SCAN puts the magnetic metals Cr, Fe and Co too low in energy beside many of their compounds, so one that has been made can seem unstable, most of all where that element is among its competing phases.", "A partly filled 5f shell has several states in r²SCAN, and a calculation can end in one that is up to 0.1 eV per atom above the lowest, with another gap and another ranking of the magnetic orders. In our tests, r²SCAN's volumes for metals with moments on uranium ran from 4% too small to 7% too large.", "DFT can miss strong correlation in the 5f bands of uranium, so the real states at the Fermi level may be quite different.", "r²SCAN can give a metal moments that are too large, or that the real one lacks, and can choose the wrong order."], "caution": "The crystal's structure or ground state is in some doubt; see the notes after the results.", "values": {"unscreened_plasma_energy_of_free_electrons_eV": 1.83, "least_unscreened_plasma_energy_over_polarisations_eV": 1.43, "polarisation_of_plasmon_and_onset": "across c", "lowest_plasmon_eV": 18.8, "interband_onset_eV": null, "reflectance_percent": {"450 nm": 51, "550 nm": 54, "633 nm": 57, "650 nm": 57}, "permittivity_at_633_nm": {"ε1": 5.3, "ε2": 28}, "interband_ε2": {"0.5 eV": 46, "0.75 eV": 37, "1 eV": 36, "1.25 eV": 30, "1.5 eV": 28, "2 eV": 28, "3 eV": 16, "5 eV": 8.9}, "colour_CIELAB": {"L*": 79, "a*": 0, "b*": 4, "C*": 4}, "sunlight_absorbed_by_an_opaque_piece_percent": 45, "daylight_through_a_10_nm_film_percent": 19, "width_of_hyperbolic_range_eV": 0.0, "absorption_of_a_small_sphere_in_water_um2_per_um3": {"400 to 700 nm": 12, "700 to 1350 nm": 3.8}, "mean_interband_ε2_from_800_to_2500_nm": 35}, "structure": {"origin_choice": 2, "cell": {"a": 5.021, "c": 6.966}, "sites": [["U", "2a", 0.75, 0.25, 0.75], ["Co", "8g", 0.25, 0.5037, 0.6157], ["B", "8g", 0.25, 0.0769, 0.9099]], "relaxed_in": "r²SCAN", "starting_structure": "a measured one from the Crystallography Open Database"}, "ground_state": {"method": "r²SCAN", "program": "dft", "energy_above_hull_meV_per_atom": 18, "magnetic_order": "ferrimagnetic", "kind_of_order_is_decided_in_this_method": false}, "notes_on_the_results": {"notes": ["The free electrons' plasma energy is 1.83 eV (2.0 across c and 1.4 along c). The plasmon is given for light polarised across c, where the crystal conducts best. That polarisation's ε₁ first rises through zero at 0.17 eV, but with an ε₂ of 145 that is too damped to count as a plasmon. The lowest zero that is sharp, or has little loss, is the plasmon at 18.80 eV.", "For light polarised across c, the ε₂ of the transitions between bands is already over 1 at 0.3 eV, the lowest energy that is looked at, so no onset is given. A clear window, in which it stays under 1 just above the plasmon, is looked for only where the plasmon lies under 5 eV.", "The absorption of a small sphere of it in water has no strong, clear peak between 0.5 and 5 eV, but rises to 49 μm² per μm³ by 5 eV. The sphere's plasmon needs ε₁ near −3.5 and a small ε₂.", "From 4.08 eV to 7.23 eV, ε₁ is negative for one polarisation and positive for another, and that is the widest of several such stretches. But to count as hyperbolic it has to be larger in size than ε₂ in both, and no such range is 0.05 eV wide. Within that stretch it comes nearest at 4.68 eV, where ε is 0.86 + 9.0i across c and −1.0 + 10i along c.", "The remaining notes are on the crystal's structure and ground state.", "The ground state's moments on uranium are the spins alone, without the orbital moments that spin–orbit coupling brings. The real moments on uranium, and their order, may be quite different, and in many such metals they vanish.", "The magnetic order is undecided, since the lowest states are too close to rank with confidence.", "In its magnetic order, a distortion strains the crystal by up to 0.7% and shifts atoms by up to 0.10 Å, which is averaged out in the structure that is given.", "Spin–orbit coupling takes the ground state's density of states at the Fermi level from 0.41 to 0.52 per eV per atom."]}, "run_times": {"this_property": ["r²SCAN single point with independent-particle optics (18 atoms, 500 k-points, 124 empty bands, spin-polarised): 4.4 h on 16 vCPUs (AMD EPYC)."]}}